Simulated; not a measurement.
{"formula": "Y2InSbO7", "space_group": "Imma", "property": "electronic permittivity and Born charges", "method": {"name": "HSE06 perturbation theory, with the ions held, on the structure from r²SCAN", "program": "dft", "known_error": "In our tests of HSE06 on 19 crystals without moments, the electronic permittivity was typically 2% from the measured one, and at worst 35% too low."}, "notes": ["The indices and the reflectance, at normal incidence, hold well below the gap and above the vibrations, and the polarisability is by Clausius and Mossotti's relation. A single permittivity is a mean over directions, and the single index and the reflectance follow from the mean electronic permittivity. The principal indices are listed lowest first, and the birefringence is their spread.", "Tensors have x along a and y in the plane of a and b, and a Born tensor is that of the atom at its site's listed position, with a row for each direction of the field. An element's sites are numbered in the structure's order.", "The structure's stability wasn't tested in HSE06.", "The values leave out spin–orbit coupling.", "The remaining notes are on the crystal's structure and ground state.", "The gap in r²SCAN is typically 20 to 30% too narrow, by our tests."], "values": {"electronic_permittivity": 3.83, "refractive_index": 1.96, "principal_refractive_indices": [1.954, 1.955, 1.961], "birefringence": 0.007, "reflectance_below_the_gap": 0.105, "electronic_polarisability_Å3_per_formula_unit": 16.4, "electronic_permittivity_tensor": [[3.82, 0, 0], [0, 3.85, 0], [0, 0, 3.82]], "born_charges_e": [{"site": "Y1", "mean": 3.86, "tensor": [[3.82, 0, 0], [0, 4.06, -0.05], [0, -0.05, 3.7]]}, {"site": "Y2", "mean": 3.89, "tensor": [[3.88, 0, 0.14], [0, 3.77, 0], [0.15, 0, 4.01]]}, {"site": "In", "mean": 3.4, "tensor": [[3.14, 0, -0.15], [0, 3.59, 0], [-0.32, 0, 3.45]]}, {"site": "Sb", "mean": 4.78, "tensor": [[4.88, 0, 0], [0, 4.84, -0.57], [0, -0.29, 4.62]]}, {"site": "O1", "mean": -2.58, "tensor": [[-2.75, 0, 0], [0, -2.4, 0], [0, 0, -2.58]]}, {"site": "O2", "mean": -2.25, "tensor": [[-1.66, 0, 0], [0, -3.14, 0], [0, 0, -1.94]]}, {"site": "O3", "mean": -2.29, "tensor": [[-2.31, 0, 0], [0, -2.28, 0], [0, 0, -2.26]]}, {"site": "O4", "mean": -2.2, "tensor": [[-2.25, -0.03, -0.33], [-0.07, -2.11, -0.09], [-0.33, -0.09, -2.25]]}]}, "structure": {"cell": {"a": 7.28, "b": 7.468, "c": 10.408}, "sites": [["Y", "4a", 0, 0, 0], ["Y", "4c", 0.25, 0.25, 0.25], ["In", "4d", 0.25, 0.25, 0.75], ["Sb", "4b", 0, 0, 0.5], ["O", "4e", 0, 0.25, 0.1298], ["O", "4e", 0, 0.25, 0.4342], ["O", "4e", 0, 0.25, 0.8564], ["O", "16j", 0.2011, 0.0229, 0.6252]], "relaxed_in": "r²SCAN", "starting_structure": "a guess, made by putting other elements into another crystal's structure, and relaxing or resizing it with learned potentials"}, "ground_state": {"method": "r²SCAN", "program": "dft", "energy_above_hull_meV_per_atom": 0, "magnetic_order": "none"}, "run_times": {"this_property": ["HSE06 single point (22 atoms, 2×2×2 k-mesh): 10 s on 16 vCPUs (AMD EPYC).", "HSE06 DFPT permittivity and Born charges with their ground state (22 atoms, 2×2×2 k-mesh, further k-points of its own for the field's response): 51 s on 16 vCPUs (AMD EPYC).", "Together these used 16 vCPU-minutes."]}}